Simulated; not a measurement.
{"formula": "RuRhPt2", "space_group": "Cm", "property": "relaxed structure and formation energy", "method": {"name": "r²SCAN", "program": "dft", "known_error": "On alloys and other crystals with few anions or none in our tests, it missed measured formation enthalpies by 0.05 eV per atom and volumes by 1.5% on average. Its competing phases and elements may have used any of our builds. Put on one zero, their energies agreed within 0.13 meV per atom in nine of ten, but about one magnetic run in fifty ended in another state."}, "notes": ["A learned potential took the relaxation's first steps, and DFT finished it. No distortion of lower symmetry was looked for, except any that an order of spins or orbitals brings, so the crystal may be unstable against one.", "The values with spin–orbit coupling rest on a further run, with no atom moved. All the others leave it out.", "The hull is built from a list of measured and predicted phases of these elements, in the same method. Most of those were relaxed by a learned potential and then loosely by DFT, which in a few left the potential's cell as it was.", "In our tests the cohesive energies of 22 transition metals missed by 0.4 eV per atom on average, and a compound carries its elements' errors in proportion.", "The states at the Fermi level are averaged over about 0.1 eV.", "A label such as Pt1 counts that element's sites, in the structure's order.", "The formation energy is relative to hcp Ru, fcc Rh and fcc Pt.", "Our list of phases has no other structure of this formula, so none was compared."], "structure": {"cell": {"a": 9.065, "b": 2.725, "c": 4.741, "beta": 99.83}, "sites": [["Ru", "2a", 0, 0, 0], ["Rh", "2a", 0.2579, 0, 0.7654], ["Pt", "2a", 0.5047, 0, 0.5087], ["Pt", "2a", 0.7494, 0, 0.2499]], "relaxed_in": "r²SCAN", "before_relaxation": {"source": "a calculated one from the Alexandria database", "space_group": "Cm", "cell": {"a": 9.152, "b": 2.75, "c": 4.78, "beta": 99.85}, "sites": [["Ru", "2a", 0, 0, 0], ["Rh", "2a", 0.2573, 0, 0.7644], ["Pt", "2a", 0.5038, 0, 0.5073], ["Pt", "2a", 0.7489, 0, 0.2498]]}}, "values": {"formation_energy_eV_per_atom": -0.008, "energy_above_hull_meV_per_atom": 28, "cohesive_energy_eV_per_atom": 5.78, "band_gap_eV": 0.0, "states_at_fermi_level_per_eV_per_atom": 1.03, "unenhanced_sommerfeld_coefficient_mJ_per_K2_per_mol_of_atoms": 2.43, "density_g_per_cm3": 17.1, "volume_Å3_per_atom": 14.42, "magnetic_order": "none", "formation_energy_with_spin_orbit_eV_per_atom": -0.009, "band_gap_with_spin_orbit_eV": 0.0, "states_at_fermi_level_with_spin_orbit_per_eV_per_atom": 1.05, "dimensions_of_bonding": 3, "is_polar": true, "nearest_neighbours_Å": {"Ru–Rh": 2.66, "Rh–Pt": 2.68, "Ru–Pt": 2.7}, "neighbours": {"Ru": "3 Rh (2 at 2.66 and 1 at 2.76 Å), 7 Pt at 2.70 to 2.76 Å and 2 Ru at 2.72 Å [cuboctahedron]", "Rh": "3 Ru (2 at 2.66 and 1 at 2.76 Å), 7 Pt at 2.68 to 2.79 Å and 2 Rh at 2.72 Å [cuboctahedron]", "Pt1": "4 Ru (2 at 2.70 and 2 at 2.76 Å), 5 Pt (1 at 2.71, 2 at 2.72 and 2 at 2.78 Å) and 3 Rh (1 at 2.72 and 2 at 2.77 Å) [cuboctahedron]", "Pt2": "4 Rh (2 at 2.68 and 2 at 2.79 Å), 5 Pt (1 at 2.71, 2 at 2.72 and 2 at 2.78 Å) and 3 Ru (2 at 2.73 and 1 at 2.74 Å) [cuboctahedron]"}, "lowest_mixture_of_other_formulas": [{"formula": "Ru3Rh5Pt4", "space_group": "Pmm2", "share_of_atoms": 0.429, "formation_energy_eV_per_atom": -0.043, "structure_is_from": "our own calculations"}, {"formula": "RhPt3", "space_group": "I4/mmm", "share_of_atoms": 0.286, "formation_energy_eV_per_atom": -0.025, "structure_is_from": "the Materials Project"}, {"formula": "RuPt", "space_group": "P4/nmm", "share_of_atoms": 0.286, "formation_energy_eV_per_atom": -0.037, "structure_is_from": "Alexandria"}], "energy_above_that_mixture_meV_per_atom": 28}, "notes_on_the_results": {"notes": ["No lower state came from starting with parallel or opposed spins."]}, "run_times": {"relaxation_and_ground_state": ["The learned potential PET-MAD, first guess at the structure, which DFT may not use (4 atoms): 12 s on 4 vCPUs (Intel Xeon).", "r²SCAN single point, 16 runs: from 13 s (4 atoms, 160 k-points, spin-polarised) to 69 s (8 atoms, 324 k-points, spin-polarised, light settings) on 4 vCPUs (Intel Xeon), summing to 9.2 min.", "r²SCAN single point, 2 runs (8 atoms, 320 k-points, spin-polarised, light settings): 25 to 32 s each on 16 vCPUs (Intel Xeon).", "r²SCAN relaxation (4 atoms, 640 k-points, 5 steps): 29 s on 4 vCPUs (Intel Xeon).", "r²SCAN relaxation (4 atoms, 3,456 k-points, 5 steps): 39 s on 16 vCPUs (Intel Xeon).", "r²SCAN single point with band energies (4 atoms, 784 k-points, bands at 914 k-points): 16 s on 16 vCPUs (Intel Xeon).", "r²SCAN single point with density of states (4 atoms, 2,940 k-points): 25 s on 16 vCPUs (Intel Xeon).", "r²SCAN+SOC single point with density of states (4 atoms, 2,940 k-points): 49 s on 16 vCPUs (Intel Xeon).", "Together these used 89 vCPU-minutes."]}}